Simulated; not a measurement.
{"formula": "Y6FeAl2", "space_group": "P-62m", "property": "orbital make-up of the electronic states", "method": {"name": "r²SCAN, with Löwdin's projections of the states", "program": "our DFT code", "known_error": "In our tests on 61 crystals, our DFT code and VASP agreed within 0.05 eV on a centre and 1 point on a share nine times in ten, but another choice of orbitals often changes a share by 10 to 60% of itself, and typically moves a centre by 0.1 eV, or by 0.3 for an early metal's d and 0.7 for a metal's p."}, "notes": ["Our DFT code projects the states on free atoms' orbitals, made orthogonal by Löwdin's method, and our own script averages over energy, so counts and shares are approximate.", "A shell's centre is the mean energy of the middle 80% of its filled states, over all its element's atoms, and its marks are the means around their 10% and 90% points. Its count includes its share of the bonds, so a formally empty shell has one too.", "Energies are from the Fermi level, and states are counted down to −12 eV, or −17 for Y 4d and Al 3p. A shell may have gaps between its marks, so its centre is a mean and needn't be a level. Weight in a distant band can pull a mark far out, and the centre too.", "Densities of states are of both spins, and are converged to about 5%, except beside narrow peaks and in dips. Those at the Fermi level are averaged over about 0.1 eV, so beside a steep edge they take in its tail.", "The rest of the states lies in shells that aren't named, such as most elements' outer s, or in no orbital, as between the atoms. Most metals' empty p shells aren't projected on, so their neighbours' counts and shares take in part of that weight.", "The d shell of Y is wide enough to take in part of the neighbours' states, so its weight in the filled states and at the Fermi level can be too high.", "The remaining notes are on the crystal's structure and ground state.", "r²SCAN puts the magnetic metals Cr, Fe and Co too low in energy beside many of their compounds, so one that has been made can seem unstable, most of all where that element is among its competing phases.", "r²SCAN can give a metal moments that are too large, or that the real one lacks, and can choose the wrong order."], "values": {"filled_shells": {"Y 4d": {"electrons_per_atom": 2.0, "centre_eV": -1.28, "lower_mark_eV": -3.4, "upper_mark_eV": -0.3}, "Fe 3d": {"electrons_per_atom": 6.7, "centre_eV": -2.39, "lower_mark_eV": -3.2, "upper_mark_eV": -0.7}, "Al 3p": {"electrons_per_atom": 2.5, "centre_eV": -1.39, "lower_mark_eV": -3.1, "upper_mark_eV": -0.4}}, "states_at_the_fermi_level_per_eV_per_atom": 0.7, "mean_states_per_eV_per_atom_in_ranges_from_the_fermi_level": {"−1.5 to 0 eV": 1.03, "−0.3 to 0 eV": 0.79, "0 to 0.3 eV": 0.76, "0 to 1.5 eV": 1.01}, "shares_at_the_fermi_level_percent": {"Y 4d": 66, "Al 3p": 15, "Fe 3d": 7, "the rest": 12}, "states_at_the_fermi_level_per_eV_per_atom_of_its_element": {"Y 4d": 0.69, "Fe 3d": 0.47, "Al 3p": 0.47}}, "structure": {"cell": {"a": 8.458, "c": 3.916}, "sites": [["Y", "3f", 0.4065, 0, 0], ["Y", "3g", 0.7567, 0, 0.5], ["Fe", "1a", 0, 0, 0], ["Al", "2d", "1/3", "2/3", 0.5]], "relaxed_in": "r²SCAN", "starting_structure": "a calculated one from the Alexandria database"}, "ground_state": {"method": "r²SCAN", "program": "our DFT code", "energy_above_hull_meV_per_atom": 59, "magnetic_order": "ferrimagnetic"}, "notes_on_the_results": {"notes": ["Within 1.5 eV of the Fermi level the density of states, per eV and atom and averaged over about 0.1 eV, is highest (1.89) at −0.70 eV. It stays above half of that from −0.97 to −0.28 eV. Within 1.5 eV of the Fermi level it is lowest (0.67) at −1.20 eV."]}, "run_times": {"this_property": ["Our DFT code, r²SCAN single point with density of states (9 atoms, 225 k-points, 1,377-point k-mesh for the density of states, spin-polarised): 51 s on 16 vCPUs (AMD EPYC)."]}}